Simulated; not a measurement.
{"formula": "TiNbMoAl", "space_group": "F-43m", "property": "orbital make-up of the electronic states", "method": {"name": "r²SCAN, with Löwdin's projections of the states", "program": "our DFT code", "known_error": "In our tests on 61 crystals, our DFT code and VASP agreed within 0.05 eV on a centre and 1 point on a share nine times in ten, but another choice of orbitals often changes a share by 10 to 60% of itself, and typically moves a centre by 0.1 eV, or by 0.3 for an early metal's d and 0.7 for a metal's p."}, "notes": ["Our DFT code projects the states on free atoms' orbitals, made orthogonal by Löwdin's method, and our own script averages over energy, so counts and shares are approximate.", "A shell's centre is the mean energy of the middle 80% of its filled states, over all its element's atoms, and its marks are the means around their 10% and 90% points. Its count includes its share of the bonds, so a formally empty shell has one too.", "Energies are from the Fermi level, and states are counted down to −17 eV. A shell may have gaps between its marks, so its centre is a mean and needn't be a level. Weight in a distant band can pull a mark far out, and the centre too.", "Densities of states are of both spins, and are converged to about 5%, except beside narrow peaks and in dips. Those at the Fermi level are averaged over about 0.1 eV, so beside a steep edge they take in its tail.", "The rest of the states lies in shells that aren't named, such as most elements' outer s, or in no orbital, as between the atoms. Most metals' empty p shells aren't projected on, so their neighbours' counts and shares take in part of that weight."], "values": {"filled_shells": {"Ti 3d": {"electrons_per_atom": 2.8, "centre_eV": -1.8, "lower_mark_eV": -3.8, "upper_mark_eV": -0.5}, "Nb 4d": {"electrons_per_atom": 4.4, "centre_eV": -2.09, "lower_mark_eV": -4.4, "upper_mark_eV": -0.5}, "Mo 4d": {"electrons_per_atom": 5.4, "centre_eV": -2.03, "lower_mark_eV": -3.8, "upper_mark_eV": -0.9}, "Al 3p": {"electrons_per_atom": 2.4, "centre_eV": -2.68, "lower_mark_eV": -4.4, "upper_mark_eV": -0.8}}, "states_at_the_fermi_level_per_eV_per_atom": 0.13, "mean_states_per_eV_per_atom_in_ranges_from_the_fermi_level": {"−1.5 to 0 eV": 0.85, "−0.3 to 0 eV": 0.46, "0 to 0.3 eV": 0.29, "0 to 1.5 eV": 0.83}, "shares_at_the_fermi_level_percent": {"Nb 4d": 52, "Ti 3d": 22, "Mo 4d": 12, "Al 3p": 5, "the rest": 9}, "states_at_the_fermi_level_per_eV_per_atom_of_its_element": {"Ti 3d": 0.12, "Nb 4d": 0.28, "Mo 4d": 0.067, "Al 3p": 0.026}}, "structure": {"cell": {"a": 6.395}, "sites": [["Ti", "4a", 0, 0, 0], ["Nb", "4b", 0.5, 0.5, 0.5], ["Mo", "4c", 0.25, 0.25, 0.25], ["Al", "4d", 0.75, 0.75, 0.75]], "relaxed_in": "r²SCAN", "starting_structure": "a calculated one from the Alexandria database"}, "ground_state": {"method": "r²SCAN", "program": "our DFT code", "energy_above_hull_meV_per_atom": 47, "magnetic_order": "none"}, "repeats": [{"of": "the analysis of the shells", "report": ["Our own script projected VASP's r²SCAN states of our DFT code's structure on free atoms' orbitals, made orthogonal by Löwdin's method, so counts and shares are approximate.", "Filled states per atom, of the shells that this analysis covers, with their centre, and in brackets their mean energies around the 10% and the 90% mark: Ti 3d, 2.8 electrons at −1.80 eV (−3.83 to −0.46); Nb 4d, 4.4 electrons at −2.10 eV (−4.37 to −0.45); Mo 4d, 5.4 electrons at −2.03 eV (−3.85 to −0.94); Al 3p, 2.4 electrons at −2.67 eV (−4.42 to −0.76).", "Energies are from the Fermi level, and states are counted down to −17 eV. A shell may have gaps between its marks, and a little weight in a distant band can pull either one far out."]}, {"of": "the analysis of the Fermi level", "report": ["Our own script projected VASP's r²SCAN states of our DFT code's structure on free atoms' orbitals, made orthogonal by Löwdin's method, so counts and shares are approximate.", "States at the Fermi level, per eV and per atom of each element: Ti 3d 0.113, Nb 4d 0.271, Mo 4d 0.064 and Al 3p 0.025. So the states there are 22% Ti 3d, 52% Nb 4d, 12% Mo 4d, 5% Al 3p and 9% in other orbitals.", "All the states, of both spins, per eV and atom: 0.130 at the Fermi level. Below it they average 0.460 over 0.3 eV and 0.853 over 1.5 eV, and above it 0.287 and 0.833.", "Within 1.5 eV of the Fermi level, and averaged over about 0.1 eV, that density is highest (1.50) at +0.50 eV, and stays above half of that from +0.28 to +0.83 eV. It is lowest (0.100) at +0.05 eV."]}], "notes_on_the_results": {"notes": ["Within 1.5 eV of the Fermi level the density of states, per eV and atom and averaged over about 0.1 eV, is highest (1.49) at +0.50 eV. It stays above half of that from +0.28 to +0.83 eV. Within 1.5 eV of the Fermi level it is lowest (0.099) at +0.05 eV."]}, "run_times": {"this_property": ["Our DFT code, r²SCAN single point with density of states (4 atoms, 10×10×10 k-mesh, 18×18×18 k-mesh for the density of states): 19 s on 4 vCPUs (Intel Xeon)."]}}